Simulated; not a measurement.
{"material": "amorphous Ba₂Ga₂O₅ on GaN", "family": "amorphous insulators on GaN and silicon carbide", "design": {"channel": "GaN", "host": "Ga", "guest": "Ba", "share": 0.5, "nitrogen": 0}, "what": "band alignment of amorphous Ba₂Ga₂O₅ on GaN(0001)", "method": "The line-up is the mean of 10 stacks in r²SCAN, and the insulator's edges are the median of 6 vibrating cells in dielectric-dependent PBE0. All were quenched with the learned potential PET-MAD. The channel's edges are HSE06's, with spin–orbit coupling. The code is our DFT code, but for the channel's lattice and spin–orbit shift and the permittivity, which are VASP's. The interfaces are abrupt, with no interlayer. A stack has a gap if r²SCAN gives it over 0.3 eV at its one k-point. The others are averaged in, and the barriers are unsound if they are the majority. The optical permittivity is from r²SCAN in VASP.", "check_against_measurements": {"summary": "Barriers for holes were compared with 18 photoemission values from three groups, mostly of simple oxides on GaN. A change of insulator within one group's values was 0.63 eV off, against 1.03 eV for predicting no change, but among the metal oxides alone it was hardly better than predicting no change. Barriers for electrons failed the same check (1.6 eV off, no better than no change), and oxynitrides, the interface's own dipole and the other properties are unchecked.", "properties": {"barrier for holes": {"bar": "missed, with an error in a change of 0.63 eV, where 0.5 was allowed and predicting no change gives 1.03", "least_change_taken_as_resolved": "0.65 eV"}}, "failed": {"barrier for electrons": "an error in a change of 1.63 eV, against a bar of 0.50 and 1.60 for predicting no change"}}, "known_limit": "Against 12 measured cases on GaN and SiC, ten of this method's conduction edges were within about 0.8 eV, as often high as low. MgO's was about 3 eV too low, and that of an oxide of Al and Ti 1.5 eV too high. So a change in the barrier for electrons between insulators was no better than predicting none.", "caveats": ["By our own rule, a cell is partly crystallised if its cations' strongest Bragg peak is over half a perfect crystal's. Glassy ones have 0.15 to 0.4 of it, and some lie between.", "The hybrid's gaps of these glasses can miss those of real films by about 2 eV either way. Silica's is 9.9 eV against a measured 8.9 (Afanas'ev and Stesmans, 2000), and MgO's barriers on GaN are 2.3 eV for holes and 0.1 for electrons, against a measured 1.2 and 2.8 (Supardan and colleagues, 2019)."], "against_photoemission": "This very pair wasn't compared. In the check's Ga₂O₃ on GaN, the insulator's conduction edge over the channel's valence edge is 0.38 eV below one group's measured value, and the barrier for holes is within 0.1 eV of one group's measured value. This design may miss by another amount.", "percent_of_stacks_with_a_gap": 100.0, "channel_gap_ev": 3.154, "values": {"electron_barrier_ev": 1.422, "hole_barrier_ev": 0.542, "insulator_gap_ev": 5.118, "density_g_cm3": 5.023, "optical_permittivity": 3.243}, "standard_errors_of_sampling": {"electron_barrier_ev": 0.076, "hole_barrier_ev": 0.125, "insulator_gap_ev": 0.119, "density_g_cm3": 0.035, "optical_permittivity": 0.015}, "partly_crystallised_but_counted_with_the_rest": {"stacks": "0 of 10", "cells_of_the_glass": "0 of 6"}, "definitions": "The barrier for holes is the channel's valence edge less the insulator's, and that for electrons is the insulator's conduction edge less the channel's. By our own rule, the glass's valence edge passes over one filled level for every 20 anions, which in oxides usually puts it 0.2 to 0.7 eV under the highest, and with nitrogen can put it further. Its conduction edge passes over up to as many empty levels that are spread over fewer than ten atoms.", "run_times": ["r²SCAN and HSE06 on the channel's crystal in our DFT code (4 atoms): 11 s on 16 vCPUs (Intel Xeon).", "melt, quench and vibrations of the glass with PET-MAD, 6 runs (108 atoms): 1,733 to 1,853 s each on 4 vCPUs (AMD EPYC).", "r²SCAN relaxation of the glass in our DFT code, 6 runs (108 atoms): 305 to 753 s each on 16 vCPUs (AMD EPYC, Intel Xeon).", "levels of the glass in our DFT code, once with HSE06 and twice with dielectric-dependent PBE0, 6 runs (108 atoms): 420 to 962 s each on 16 vCPUs (AMD EPYC, Intel Xeon).", "melt and quench of the insulator on the channel with PET-MAD, 10 runs (285 atoms): 1,143 to 1,319 s each on 16 vCPUs (AMD EPYC).", "r²SCAN relaxation of the stack in our DFT code, 10 runs (375 atoms): 440 to 1,675 s each on 16 vCPUs (Intel Xeon)."]}